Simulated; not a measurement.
{"formula": "SrMoO4", "space_group": "Cmcm", "property": "phonon spectrum", "method": {"name": "harmonic phonons by finite displacements in r²SCAN", "program": "The DFT code for the forces and phonopy 4.13 for the interpolation, with our own scripts for the force constants and sums", "known_error": "In our tests of r²SCAN on insulators without moments, the highest optical frequency at Γ, without any longitudinal shift, was typically 1.3% from the measured one (91 crystals) and the entropy at 298 K 1.2% (62), with nine in ten within about 6 and 4%, but one soft polar mode was 30% too low."}, "notes": ["The force constants are from frozen waves at 6 distinct wavevectors, on a superlattice that is at least 10 Å across. One further wave was calculated apart, and the interpolation doesn't use it.", "The LO–TO splitting is from Born charges and ε∞ found by perturbation theory with r²SCAN.", "The optical frequencies at Γ are without the shift of the longitudinal modes.", "The sums over the modes are given whether or not the crystal survives to each temperature, and leave out anharmonicity and thermal expansion.", "An instability between the calculated wavevectors could be missed, as could a weak one to a uniform strain.", "The Debye temperature is that of a Debye spectrum with the same mean frequency, and can lie far from the usual one, which rests on the sound waves.", "Wavevectors q are in the reciprocal axes of the conventional cell.", "The remaining notes are on the crystal's structure and ground state.", "In a wide-gap oxide of Ti, V, Nb, Ta, Mo or W, the gap in r²SCAN is typically 0 to 15% below the measured edge of absorption, by our tests."], "caution": "Some of these results are doubtful; see the notes after them.", "structure": {"cell": {"a": 7.632, "b": 6.79, "c": 7.669}, "sites": [["Sr", "4c", 0, 0.1236, 0.25], ["Mo", "4c", 0, 0.6313, 0.25], ["O", "8f", 0, 0.2106, 0.5669], ["O", "8g", 0.1847, 0.474, 0.25]], "relaxed_in": "r²SCAN", "starting_structure": "a calculated one from the Open Quantum Materials Database"}, "values": {"has_imaginary_modes": false, "highest_frequency_cm-1": 946, "optical_frequencies_at_gamma_cm-1": [33, 81, 93, 111, 130, 136, 142, 162, 170, 170, 174, 174, 189, 209, 210, 286, 292, 296, 332, 333, 335, 346, 347, 382, 387, 824, 826, 827, 834, 853, 872, 923, 924], "highest_longitudinal_frequency_at_gamma_cm-1": 946, "frequencies_at_zone_boundary_cm-1": {"q = (0, 0, 1/2)": [23, 23, 48, 48, 109, 109, 122, 122, 148, 148, 165, 165, 175, 175, 182, 182, 199, 199, 291, 291, 317, 317, 340, 340, 343, 343, 388, 388, 829, 829, 831, 831, 907, 907, 925, 925], "q = (1, 0, 0)": [46, 56, 57, 65, 67, 90, 91, 102, 123, 124, 129, 129, 163, 165, 166, 181, 191, 201, 294, 296, 300, 305, 336, 351, 351, 353, 390, 403, 835, 847, 860, 862, 866, 887, 924, 927], "q = (1/2, 1/2, 0)": [61, 62, 86, 95, 95, 107, 110, 111, 113, 131, 150, 154, 162, 167, 179, 190, 199, 218, 293, 297, 312, 321, 334, 336, 344, 355, 361, 404, 826, 832, 839, 850, 858, 914, 925, 934], "q = (1, 0, 1/2)": [62, 62, 69, 69, 84, 84, 106, 106, 128, 128, 138, 138, 161, 161, 172, 172, 182, 182, 293, 293, 317, 317, 323, 323, 368, 368, 386, 386, 854, 854, 858, 858, 875, 875, 924, 924], "q = (1/2, 1/2, 1/2)": [80, 80, 100, 100, 107, 107, 117, 117, 133, 133, 140, 140, 164, 164, 183, 183, 195, 195, 299, 299, 318, 318, 339, 339, 347, 347, 378, 378, 825, 825, 842, 842, 903, 903, 923, 923]}, "dispersion_cm-1": {"(ζ, 0, 0)": {"ζ = 0": [0, 0, 0, 33, 81, 93, 111, 136, 142, 160, 162, 170, 171, 174, 174, 203, 209, 210, 286, 292, 296, 332, 335, 346, 347, 351, 382, 387, 824, 826, 827, 853, 872, 915, 923, 924], "ζ = 1/2*": [24, 32, 82, 83, 88, 97, 109, 113, 133, 138, 139, 143, 160, 163, 186, 190, 197, 205, 291, 302, 318, 321, 322, 344, 345, 359, 368, 394, 830, 839, 840, 858, 865, 905, 924, 925], "ζ = 1": [46, 56, 57, 65, 67, 90, 91, 102, 123, 124, 129, 129, 163, 165, 166, 181, 191, 201, 294, 296, 300, 305, 336, 351, 351, 353, 390, 403, 835, 847, 860, 862, 866, 887, 924, 927]}, "(0, ζ, 0)": {"ζ = 0": [0, 0, 0, 33, 81, 93, 111, 130, 136, 142, 162, 170, 171, 174, 189, 209, 210, 231, 286, 292, 296, 332, 333, 335, 346, 347, 387, 409, 824, 826, 827, 834, 872, 910, 924, 946], "ζ = 1/2": [36, 47, 57, 72, 101, 104, 113, 119, 129, 131, 142, 151, 161, 173, 180, 185, 197, 214, 297, 304, 310, 319, 325, 333, 338, 353, 369, 413, 835, 837, 837, 848, 860, 909, 924, 936], "ζ = 1": [46, 56, 57, 65, 67, 90, 91, 102, 123, 124, 129, 129, 163, 165, 166, 181, 191, 201, 294, 296, 300, 305, 336, 351, 351, 353, 390, 403, 835, 847, 860, 862, 866, 887, 924, 927]}, "(0, 0, ζ)": {"ζ = 0": [0, 0, 0, 33, 81, 93, 111, 130, 136, 160, 162, 170, 171, 174, 174, 189, 209, 227, 286, 296, 301, 332, 333, 335, 346, 347, 382, 387, 824, 827, 834, 853, 872, 923, 924, 926], "ζ = 1/4*": [12, 26, 30, 51, 82, 108, 114, 128, 137, 157, 163, 169, 172, 175, 177, 187, 203, 216, 287, 295, 306, 329, 335, 336, 344, 347, 385, 388, 825, 828, 833, 840, 888, 919, 923, 926], "ζ = 1/2": [23, 23, 48, 48, 109, 109, 122, 122, 148, 148, 165, 165, 175, 175, 182, 182, 199, 199, 291, 291, 317, 317, 340, 340, 343, 343, 388, 388, 829, 829, 831, 831, 907, 907, 925, 925]}}, "density_of_states": {"bin_width_cm-1": 50, "percent_of_modes": [3, 12, 17, 17, 2, 4, 16, 8, 1, 0, 0, 0, 0, 0, 0, 0, 10, 5, 8]}, "mean_frequency_cm-1": 352, "mean_frequency_by_element_cm-1": {"Sr": 131, "Mo": 294, "O": 422}, "debye_temperature_of_the_mean_frequency_K": 676, "widest_gap_cm-1": 411, "branch_groups": [{"branches": 18, "range_cm-1": [0, 231], "kinetic_energy_percent": {"O": 46, "Sr": 33, "Mo": 21}}, {"branches": 10, "range_cm-1": [286, 413], "kinetic_energy_percent": {"O": 90}}, {"branches": 8, "range_cm-1": [824, 946], "kinetic_energy_percent": {"O": 85, "Mo": 15}}], "zero_point_energy_meV_per_atom": 65.5, "vibrational_free_energy_meV_per_atom": {"50 K": 65, "100 K": 62, "200 K": 49, "298 K": 28, "600 K": -74, "1000 K": -263}, "vibrational_entropy_J_per_K_mol_atoms": {"50 K": 2.6, "100 K": 8.0, "200 K": 17.4, "298 K": 24.4, "600 K": 39.2, "1000 K": 51.2}, "isochoric_heat_capacity_J_per_K_mol_atoms": {"50 K": 5.0, "100 K": 10.6, "200 K": 16.3, "298 K": 19.1, "600 K": 22.8, "1000 K": 24.1}, "isochoric_specific_heat_at_298_K_J_per_g_K": 0.463, "mean_on_site_force_constant_N_per_m": {"Sr": 104, "Mo": 991, "O": 252}, "rms_displacement_along_one_axis_at_298_K_Å": null, "rms_displacement_along_one_axis_at_0_K_Å": null, "rms_displacement_by_axis_at_298_K_Å": null}, "measured": ["Measured on SrMoO4 (scheelite, I41/a): Debye temperature 252 K (from elastic constants).", "Measured on SrMoO4 (I41/a): Debye temperature 373 K (calorimetric, relaxation calorimetry).", "Measured on SrMoO4 (I41/a): heat capacity 116.7 J/(mol K) (298.15 K, low-temperature calorimetry).", "Measured on SrMoO4 (I41/a): heat capacity 19.45 J/(K·mol of atoms) (298.15 K, low-temperature calorimetry).", "Measured on SrMoO4 (I41/a): heat capacity 27.982 cal/(mol K) (298 K).", "Measured on SrMoO4 (I41/a): highest zone-centre phonon 888 cm⁻¹ (spontaneous Raman).", "Measured on SrMoO4 (I41/a): highest zone-centre phonon 886 cm⁻¹ (powder, FT-Raman).", "Measured on SrMoO4 (tetragonal, I41/a): standard entropy 128.9 J/(mol K) (298 K).", "Measured on SrMoO4 (tetragonal, I41/a): standard entropy 128.9 J/(mol K), or 21.48 J/(K·mol of atoms) (298 K)."], "ground_state": {"method": "r²SCAN", "program": "dft", "energy_above_hull_meV_per_atom": 64, "magnetic_order": "none"}, "notes_on_the_results": {"notes": ["No mode is imaginary at the wavevectors that were calculated. Between them the interpolation dips to 14i cm⁻¹ in a few modes, which is probably its own error. Calculated directly at q = (0, 1/2, 0), where it gave 14i, the lowest mode is 36 cm⁻¹. At its other dips, calculated directly, the lowest mode is 12 cm⁻¹ at q = (1/4, 0, 0).", "The zone's boundary is listed only where a wave doubles the cell. The softest mode there has 39% of its kinetic energy on Mo, 36% on Sr and 25% on O, and moves the atoms mostly along a.", "The displacements are unsettled and may be far off, and the sums at 50 to 200 K are less sure than the rest, since they rest on the longest waves, which the interpolation makes too soft.", "The dispersion's lines are in the reciprocal axes of the conventional cell, and run from Γ up to the wave that doubles the primitive cell. A point with * is interpolated, which is least sure for the lowest branches, and can make a real mode imaginary. At ζ = 0 the longitudinal modes have their shift for that direction. Here the interpolation may well make the lowest modes too soft.", "The remaining notes are on the crystal's structure and ground state.", "The crystal lies 64 meV per atom above another structure of this formula, one from the Materials Project in space group I4_1/a."]}, "run_times": {"this_property": ["r²SCAN single point, 15 runs (12 atoms): from 7 s (72 k-points) to 14 s (64 k-points) on 4 vCPUs (AMD EPYC), summing to 3.0 min.", "r²SCAN single point, 50 runs: from 7 s (24 atoms, 32 k-points) to 58 s (96 atoms, 12 k-points) on 16 vCPUs (AMD EPYC), summing to 14 min.", "r²SCAN DFPT permittivity and Born charges with their ground state (12 atoms, 63 k-points, further k-points of its own for the field's response): 10 s on 16 vCPUs (AMD EPYC).", "phonopy, phonon spectrum and thermal properties from given force constants (12 atoms): 5 s on 4 vCPUs (Intel Xeon).", "phonopy, phonon density of states from given force constants (12 atoms): 2 s on 4 vCPUs (Intel Xeon).", "phonopy, phonon dispersion from given force constants (12 atoms): 2 s on 4 vCPUs (Intel Xeon).", "Together these used 4.0 vCPU-hours."]}}